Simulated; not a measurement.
{"material": "amorphous Sb₃₆As₁₄Se₅₀", "nominal_atomic_percent": {"As": 14.0, "Sb": 36.0, "Se": 50.0}, "how_its_cells_were_made": "A learned potential (a NEP) cooled 6 melts of about 100 atoms (starting temperature 1200 K) at 0.7 K/ps, under 0.3 GPa, and another, PET-MAD, annealed them. VASP, in r²SCAN+rVV10 without spin, then relaxed each glass's atoms and volume at 0 K. The melts were cooled under a load, which was chosen to bring six trial glasses near their measured densities. So fast a quench leaves more disorder than a real glass has, and the composition may really crystallise or unmix.", "cells": 6, "density": {"method": "The volume that VASP's r²SCAN+rVV10 gave after the learned potential's quench.", "known_error": "It was about 4% under the measured density in 32 chalcogenide glasses and films.", "g_per_cm3": 5.15}, "thermal_conductivity": {"method": "Calculated by the harmonic theory of Allen and Feldman, in r²SCAN+rVV10 without spin, by our plane-wave PAW DFT code. That relaxed each cell's atoms again at its volume, to 0.003 eV/Å, and found its force constants by perturbation theory, at 300 eV and Γ. They were interpolated to 4×4×4 wavevectors, with the long-ranged forces of the Born charges. Those forces are left out in cell 5, where the filled and empty levels at that k-point, which may be a defect's, lie within 0.5 eV, and the levels there are smeared by 0.05 eV. A mode's diffusivity sums its couplings to the others by the heat flux, and we gave that sum's delta function a Gaussian's standard deviation of 0.34 to 0.35 meV, which is four spacings of the lower half of the modes. The modes have Bose–Einstein statistics, and the structure is frozen at every temperature. Anharmonicity, the long free paths of sound waves, any electrons' heat and a film's interfaces are left out.", "known_error": "It usually reads low, and it failed its check on changes. For about 35 chalcogenide glasses and films at room temperature, it gave a median of about 0.75 of the measured value, and 0.6 to 1.15 for eight in ten. Most bulk selenides read about 0.7, as did Ge₂Sb₂Te₅, the best-measured film, while one laboratory's films and two Te-rich glasses mostly read high. It followed the changes among bulk Ge–Ga–Se glasses, but among like tellurides it did worse than assuming none. Other temperatures are unchecked, and many such glasses soften or crystallise below 600 K.", "numerical_tests": "In tests on about ten chalcogenide cells, another k-point moved the value at 300 K by up to 4%, and the recommended 500 eV by about 1% at most. Leaving out the Born charges' forces lowered it by 2 to 6%. VASP's force constants, with our own sum, gave 7% more in one cell. Twice the atoms moved GeSe₂'s by −1 ± 3%.", "cautions": ["Some of these results are doubtful; see the notes after them."], "at_300_k_w_per_m_k": 0.164, "its_standard_error_over_the_cells": 0.003, "by_cell_at_300_k_w_per_m_k": {"1": 0.162, "2": 0.158, "3": 0.167, "4": 0.163, "5": 0.174, "6": 0.157}, "thermal_diffusivity_at_300_k_mm2_per_s": 0.124, "by_temperature_w_per_m_k": {"100 K": 0.147, "150 K": 0.157, "200 K": 0.161, "250 K": 0.163, "300 K": 0.164, "400 K": 0.165, "500 K": 0.165, "600 K": 0.166}, "notes_on_the_results": {"cautions": ["In cell 4, some interpolated modes away from Γ are imaginary, and are left out."]}}, "minimum_thermal_conductivity": {"method": "Cahill and Pohl's formula, for comparison, with the speeds of sound from Voigt's averages of VASP's r²SCAN+rVV10 elastic constants. For those a learned potential proposed how the ions follow a strain.", "known_error": "It reads high. For about 35 chalcogenides, the value at 300 K was a median 1.3 times the measured one, and 1.1 to 2.1 for eight in ten. Such cells' Young's moduli average about 14% under the measured ones, so the speeds are probably a little low.", "longitudinal_and_transverse_speeds_km_per_s": [2.24, 1.2], "at_300_k_w_per_m_k": 0.26, "at_high_temperature_w_per_m_k": 0.27}, "thermodynamics": {"method": "Our harmonic sums over the same r²SCAN+rVV10 modes of our DFT code, at constant volume.", "known_error": "They weren't checked against measurements. They leave out anharmonicity, expansion, the glass transition and the configurational entropy.", "heat_capacity_j_per_g_k": {"100 K": 0.201, "150 K": 0.232, "200 K": 0.245, "250 K": 0.252, "300 K": 0.256, "400 K": 0.26, "500 K": 0.262, "600 K": 0.263}, "vibrational_entropy_at_300_k_j_per_k_and_mole_of_atoms": 44.4, "zero_point_energy_mev_per_atom": 22.5}, "vibrations": {"method": "Our sums over the same harmonic r²SCAN+rVV10 modes and Allen–Feldman diffusivities of our DFT code, with the cells pooled. A participation ratio is 1 where all atoms share a mode's energy equally.", "known_error": "They weren't checked against measurements. In four cells of various glasses, VASP's wavenumbers agreed within about 5 cm⁻¹ (root mean square). So small a cell describes the lowest band poorly, and overstates a localised mode's participation ratio.", "columns": ["per cent of the modes", "their mean diffusivity in mm²/s", "per cent of the conductivity at 300 K", "their mean participation ratio at Γ", "per cent of the infrared intensity at Γ, by the Born charges of cells 1, 2, 3, 4 and 6"], "by_wavenumber_per_cm": {"0 to 20": [2.8, 0.482, 11.1, 0.44, 0.6], "20 to 40": [9.5, 0.29, 23.0, 0.49, 2.7], "40 to 60": [12.4, 0.198, 20.6, 0.49, 3.9], "60 to 80": [12.8, 0.145, 15.4, 0.45, 6.6], "80 to 100": [10.9, 0.112, 10.1, 0.41, 8.4], "100 to 120": [7.9, 0.074, 4.8, 0.3, 7.0], "120 to 140": [3.8, 0.038, 1.2, 0.13, 6.1], "140 to 160": [3.7, 0.043, 1.3, 0.11, 12.9], "160 to 180": [6.5, 0.054, 2.8, 0.17, 20.1], "180 to 200": [10.2, 0.064, 5.1, 0.26, 16.1], "200 to 220": [10.6, 0.046, 3.7, 0.24, 9.6], "220 to 240": [5.6, 0.021, 0.9, 0.11, 4.4], "240 to 260": [2.6, 0.004, 0.1, 0.04, 1.6], "260 to 280": [0.5, 0.001, 0.0, 0.03, 0.2], "280 to 300": [0.1, 0.0, 0.0, 0.02, 0.0]}}, "dielectric_response": {"method": "Perturbation theory in r²SCAN+rVV10 by our DFT code, on one shifted k-point, with the ions' part from the harmonic modes at Γ. One soft mode can dominate that part in a cell, so these are medians over cells 1, 2, 3, 4 and 6.", "known_error": "These weren't checked against measurements, and defect levels in a quenched cell's gap can inflate them. In 99 chalcogenide cells the electronic constant was a median 6% above that of a method in VASP, and the static one 9%. In cells 1, 2, 3 and 6, the program warned that the k-points may be too few for this response.", "electronic_dielectric_constant": 11.1, "static_dielectric_constant": 28.3, "mean_born_charges_e": {"As": 0.26, "Sb": 2.81, "Se": -2.08}}, "run_times": ["r²SCAN+rVV10 relaxation, perturbation theory with a field and Allen–Feldman sums in our DFT code, 5 runs (100 atoms): 1,106 to 1,298 s each on 16 vCPUs (AMD EPYC).", "r²SCAN+rVV10 relaxation, perturbation theory and Allen–Feldman sums in our DFT code (100 atoms): 949 s on 16 vCPUs (AMD EPYC)."]}